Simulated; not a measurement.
{"formula": "TiRhPdSn", "space_group": "I-4m2", "property": "magnetic ground state among collinear orders", "method": {"name": "r²SCAN", "program": "dft", "known_error": "On metals with no moment on V to Ni or in an f shell in our tests, it told rightly whether a magnet has a net moment or is an antiferromagnet in 4 of 7, gave moments to 7 of 18 that have no magnetic order, and made weak magnets' moments several times too large. Its competing phases and elements may have used any of our builds. Put on one zero, their energies agreed within 0.13 meV per atom in nine of ten, but about one magnetic run in fifty ended in another state."}, "notes": ["The moments are spins alone, and a site's is that within a sphere whose radius is about 0.4 of its atom's shortest bond.", "The values with spin–orbit coupling rest on a further run, with no atom moved and the spins started along c. All the others leave it out.", "The polarisation is averaged over about 0.1 eV.", "r²SCAN can give a metal moments that are too large, or that the real one lacks, and can choose the wrong order."], "caution": "Some of these results are doubtful; see the notes after them.", "structure": {"cell": {"a": 4.141, "c": 7.454}, "sites": [["Ti", "2a", 0, 0, 0], ["Rh", "2c", 0, 0.5, 0.25], ["Pd", "2d", 0, 0.5, 0.75], ["Sn", "2b", 0, 0, 0.5]], "relaxed_in": "r²SCAN", "starting_structure": "a calculated one from the Alexandria database"}, "values": {"magnetic_order": "ferromagnetic", "kind_of_order_is_decided_in_this_method": true, "net_moment_μB_per_formula_unit": 0.9, "magnetisation_T": 0.16, "site_moments_μB": {"Ti": 0.38, "Rh": 0.25, "Pd": 0.17, "Sn": 0.03}, "spin_polarisation_at_fermi_level_percent": 37, "with_spin_orbit": {"sizes_of_spin_moments_μB": {"Ti": 0.37, "Rh": 0.25, "Pd": 0.17}, "net_spin_moment_μB_per_formula_unit": 0.89}, "without_it_on_the_same_k_points": {"sizes_of_spin_moments_μB": {"Ti": 0.37, "Rh": 0.25, "Pd": 0.17}, "net_spin_moment_μB_per_formula_unit": 0.9}, "list_of_orders": [{"order": "parallel spins", "energy_meV_per_magnetic_atom": 0}, {"order": "spins opposed in all of the Ti–Ti pairs at 4.14 Å and half at 4.74 Å (no moment on Rh and no moment on Pd)", "energy_meV_per_magnetic_atom": 15.9}, {"order": "spins opposed in none of the Ti–Ti pairs at 4.14 Å and all at 4.74 Å (no moment on Rh and no moment on Pd)", "energy_meV_per_magnetic_atom": 17.6}, {"order": "spins opposed in half of the Ti–Ti pairs at 4.14 Å and half at 4.74 Å (no moment on Rh and no moment on Pd)", "energy_meV_per_magnetic_atom": 17.6}]}, "ground_state": {"method": "r²SCAN", "program": "dft", "energy_above_hull_meV_per_atom": 46}, "notes_on_the_results": {"notes": ["By their coarse meshes of k-points, the list's energies can be several meV off.", "This is the lowest state found from 13 collinear starts. The list's distances and energies, per Ti or Rh atom, are from rougher runs with fewer k-points, on the structure relaxed from parallel spins. With the two compared states relaxed and with the full k-points, the best other state lies 15.1 meV per Ti or Rh atom higher. The list leaves out the state without moments, which lies at +25."]}}